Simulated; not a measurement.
{"formula": "MgTi3Ni4", "space_group": "R-3m", "property": "orbital make-up of the electronic states", "method": {"name": "r²SCAN, with Löwdin's projections of the states", "program": "our DFT code", "known_error": "In our tests on 61 crystals, our DFT code and VASP agreed within 0.05 eV on a centre and 1 point on a share nine times in ten, but another choice of orbitals often changes a share by 10 to 60% of itself, and typically moves a centre by 0.1 eV, or by 0.3 for an early metal's d and 0.7 for a metal's p."}, "notes": ["Our DFT code projects the states on free atoms' orbitals, made orthogonal by Löwdin's method, and our own script averages over energy, so counts and shares are approximate.", "A shell's centre is the mean energy of the middle 80% of its filled states, over all its element's atoms, and its marks are the means around their 10% and 90% points. Its count includes its share of the bonds, so a formally empty shell has one too.", "Energies are from the Fermi level, and states are counted down to −12 eV, or −17 for Ti 3d. A shell may have gaps between its marks, so its centre is a mean and needn't be a level. Weight in a distant band can pull a mark far out, and the centre too.", "Densities of states are of both spins, and are converged to about 5%, except beside narrow peaks and in dips. Those at the Fermi level are averaged over about 0.1 eV, so beside a steep edge they take in its tail.", "The rest of the states lies in shells that aren't named, such as most elements' outer s, or in no orbital, as between the atoms. Most metals' empty p shells aren't projected on, so their neighbours' counts and shares take in part of that weight."], "caution": "The crystal's structure or ground state is in some doubt; see the notes after the results.", "structure": {"cell": {"a": 4.229, "c": 20.882}, "sites": [["Mg", "3a", 0, 0, 0], ["Ti", "3b", 0, 0, 0.5], ["Ti", "6c", 0, 0, 0.2535], ["Ni", "6c", 0, 0, 0.1334], ["Ni", "6c", 0, 0, 0.3835]], "relaxed_in": "r²SCAN", "starting_structure": "a calculated one from the Alexandria database"}, "values": {"filled_shells": {"Ti 3d": {"electrons_per_atom": 3.0, "centre_eV": -2.4, "lower_mark_eV": -4.1, "upper_mark_eV": -0.4}, "Ni 3d": {"electrons_per_atom": 8.8, "centre_eV": -2.47, "lower_mark_eV": -3.6, "upper_mark_eV": -1.3}}, "states_at_the_fermi_level_per_eV_per_atom": 0.75, "mean_states_per_eV_per_atom_in_ranges_from_the_fermi_level": {"−1.5 to 0 eV": 0.65, "−0.3 to 0 eV": 0.7, "0 to 0.3 eV": 0.98, "0 to 1.5 eV": 1.1}, "shares_at_the_fermi_level_percent": {"Ti 3d": 51, "Ni 3d": 31, "the rest": 18}, "states_at_the_fermi_level_per_eV_per_atom_of_its_element": {"Ti 3d": 1.02, "Ni 3d": 0.46}}, "ground_state": {"method": "r²SCAN", "program": "our DFT code", "energy_above_hull_meV_per_atom": 45, "magnetic_order": "antiferromagnetic", "kind_of_order_is_decided_in_this_method": false}, "notes_on_the_results": {"notes": ["Within 1.5 eV of the Fermi level the density of states, per eV and atom and averaged over about 0.1 eV, is highest (1.42) at +1.10 eV. Within 1.5 eV of the Fermi level it is lowest (0.34) at −1.15 eV.", "The remaining notes are on the crystal's structure and ground state.", "The magnetic order is undecided, since the lowest states are too close to rank with confidence. Only some starts reach its moments, and DFT often gives such a metal moments that the real one lacks, so this one's may not be real."]}, "run_times": {"this_property": ["Our DFT code, r²SCAN single point with density of states (8 atoms, 10×10×10 k-mesh, 18×18×18 k-mesh for the density of states, spin-polarised): 2.3 min on 16 vCPUs (AMD EPYC)."]}}